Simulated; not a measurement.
{"formula": "CsNiH3", "space_group": "P6_3/mmc", "property": "effective masses", "method": {"name": "r²SCAN without spin–orbit coupling or phonons, as the bare bands' conductivity masses, averaged over each edge's carriers at 300 K", "program": "The DFT code and BoltzTraP2 26.3.1", "known_error": "We have no test on magnets, whose masses depend strongly on the functional."}, "notes": ["A carrier's mass is the harmonic mean over directions.", "The distance to the next band is the least at one k-point, among the states within 0.1 eV of the edge.", "The moments are held in their order, which a real crystal may have lost at 300 K. Another order, even of nearly the same energy, can halve or double a heavy mass.", "The remaining notes are on the crystal's structure and ground state.", "r²SCAN can choose the wrong magnetic order, or give one to a crystal that really has none."], "caution": "Some of these results are doubtful; see the notes after them.", "values": {"electron_mass_mₑ": 1.1, "electron_masses_by_direction_mₑ": {"in the ab plane": 3.0, "along c": 0.5}, "electron_density_of_states_mass_mₑ": 2.5, "effective_density_of_conduction_states_at_300_K_per_cm3": 9.7e+19, "conduction_bottom_at": "A", "distance_to_the_next_conduction_band_of_its_spin_eV": 0.0, "hole_mass_mₑ": 1.6, "hole_masses_by_direction_mₑ": {"in the ab plane": 4.0, "along c": 0.72}, "hole_density_of_states_mass_mₑ": 3.9, "effective_density_of_valence_states_at_300_K_per_cm3": 2e+20, "valence_top_at": "L", "distance_to_the_next_valence_band_of_its_spin_eV": 0.0}, "structure": {"cell": {"a": 6.197, "c": 4.658}, "sites": [["Cs", "2c", "1/3", "2/3", 0.25], ["Ni", "2a", 0, 0, 0], ["H", "6h", 0.8869, 0.7738, 0.25]], "relaxed_in": "r²SCAN", "starting_structure": "a calculated one, made by putting other elements into a structure from the Materials Project or the Crystallography Open Database and relaxing it with the learned potential PET-OMat"}, "ground_state": {"method": "r²SCAN", "program": "dft", "energy_above_hull_meV_per_atom": 0, "magnetic_order": "antiferromagnetic"}, "notes_on_the_results": {"notes": ["Two bands of one spin meet at the conduction bottom, to within 5 meV.", "The gap of these bands, 1.23 eV, is well under HSE06's, 2.99, but HSE06 can overstate the gaps of such compounds, so either may be the nearer.", "The remaining notes are on the crystal's structure and ground state.", "Without a U, the gap in r²SCAN of a compound with moments on an open d shell can be several times too narrow."]}, "run_times": {"this_property": ["r²SCAN single point with band energies, 5 runs (10 atoms, 288 k-points, spin-polarised): from 5 s (bands at 56 k-points) to 16 s (bands at 320 k-points) on 16 vCPUs, summing to 58 s.", "BoltzTraP2, band interpolation and Boltzmann transport (10 atoms, 8 bands, 457 irreducible k-points): 10 s on 4 vCPUs (AMD EPYC).", "Together these used 16 vCPU-minutes."]}}